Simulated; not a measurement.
{"property": "adsorption energy", "adsorbate": "W(CO)6", "adsorbate_name": "hexacarbonyltungsten", "adsorbate_formula": "C6O6W", "surface": "bare α-Al₂O₃(0001)", "series": ["Adsorption of compounds of W on bare α-Al₂O₃(0001), changing the ligands", "Adsorption of W(CO)6 on bare oxides, changing the oxide", "Adsorption of W(CO)6 on α-Al₂O₃(0001), changing how the surface is ended"], "definition": "The energy of the slab with one adsorbate, less those of the relaxed clean slab and the free adsorbate, so that a negative one means binding. It has no zero-point, thermal or spin–orbit term.", "method": "Plane-wave PAW DFT, with a dipole correction and Gaussian smearing of 0.01 eV, extrapolated to none. r²SCAN+rVV10 relaxed the slabs at a cutoff of 570 eV with the Γ point. rev-vdW-DF2, RPBE-D3, HSE06-D3 and ωB97M-V are self-consistent single points on those structures, at 510 eV (570 for ωB97M-V). D3 is the dftd3 library's, with zero damping for RPBE and Becke–Johnson damping for HSE06. The free adsorbate is in a box, at Γ, relaxed from a conformer that the learned potential OrbMol chose. The DFT code's cutoffs are the middle of a smooth edge, and its single points have its search for lower electronic states. The slab's runs have no spin, and that with the adsorbate was tested for a magnetic state.", "slab": "The slab was cut from the bulk crystal, with 4 Al–O₃–Al layers, of which the lowest is held. Its back is bare and relaxed. Its cell has 56 Al and 84 O, and one adsorbate on one side, which is 0.73 per nm².", "search": "The learned potential PET-MAD with D3 and another learned potential proposed poses from 240 starts and 64 further moves. DFT took a few steps in 7 trials, and went on to relax 4. The search was for the whole molecule, and didn't look for its reactions, whose products may lie much lower. Starts were put in contact, so a barrier may lie between the gas and a structure here.", "known_errors": "Against 25 measured energies of small molecules on bare MgO, TiO₂ and ZnO, r²SCAN+rVV10 passed our check. It missed them by 0.12 eV on average (20% of their mean), always binding too strongly, and changes between like cases by 0.08 eV (23%). The other methods' errors in the energies were 9% in rev-vdW-DF2, 17% in RPBE-D3, 24% in HSE06-D3 and 19% in ωB97M-V. None of those adsorbates had W, so this case counts as unchecked. In 76 adsorptions of molecules on silicon and, less often, its oxide and nitride, mostly weak ones, the mean differences from our values corrected to CCSD(T) were 8% (0.05 eV) for r²SCAN+rVV10, 10% for rev-vdW-DF2, 12% for ωB97M-V, 15% for RPBE-D3 and 17% for HSE06-D3. In 70 random cases, two searches that were at least as thorough as this one differed by over 0.05 eV in five (by up to 1.2 eV, or about 50%), and in a sixth only one of them found a minimum with the molecule whole. So a lower structure is missed in a few per cent or more. In 25 cases, 1.3 to 2 times the area moved the energy by 0.02 eV on average (1%), and 0.19 at most. In 27 cases on nine crystalline faces, a slab half as thick again moved it by 0.01 eV on average (1%) and 0.08 at most, but on rutile TiO₂(110) the thickness moved it by up to 0.3 eV (12%).", "adsorption_energy_eV": {"r²SCAN+rVV10": -1.32, "rev-vdW-DF2": -1.01, "RPBE-D3": -0.85, "HSE06-D3": -1.38, "ωB97M-V": -1.29}, "agreement": "The 5 functionals agree on the sign. They span 0.53 eV, or 40% of r²SCAN+rVV10's value.", "log10_of_the_desorption_rate_per_s": {"about": "Only an estimate, which takes the binding energy for the barrier. Its prefactor of 1e16 per second is assumed, and could be off by two or three powers of ten. Each 0.1 eV of error in the energy is about another, and r²SCAN+rVV10 mostly binds too strongly, so the true rate is probably higher, and may lie outside the range. A reaction may come first.", "150 °C": {"r²SCAN+rVV10": 0, "range_over_the_functionals": [0, 6]}, "300 °C": {"r²SCAN+rVV10": 4, "range_over_the_functionals": [4, 9]}}, "in_r²SCAN+rVV10": {"geometry": {"about": "A bond here is a distance within 0.4 Å of the sum of two covalent radii, or 0.3 Å with H.", "binding": "3 of its O are each bonded to 1 Al of the surface.", "bonds_to_the_surface": {"adsorbate O (which had bonds to 1 C) to surface Al (which had bonds to 3 O)": {"ang": [2.11, 2.11, 2.11], "bond_index_ICOBI": [0.24, 0.24, 0.24]}}, "height_of_its_lowest_O_over_the_outermost_Al_and_O_ang": 2.34, "its_most_changed_bonds_free_and_adsorbed_ang": {"W–C": [[2.048, 2.02], [2.048, 2.02], [2.048, 2.021], [2.048, 2.07]], "C–O": [[1.142, 1.152], [1.142, 1.152], [1.142, 1.152], [1.142, 1.138]]}, "largest_move_in_the_slab_but_for_H_ang": {"Al": 0.14}, "shortest_distance_to_its_periodic_images_ang": 8.35}, "parts_of_the_energy_eV": {"straining_the_slab": 0.17, "straining_the_adsorbate": 0.04, "joining_the_two_in_those_shapes": -1.53}, "rVV10's_term_within_the_whole_eV": -0.43, "bader_charges_e": {"net_on_the_adsorbate's_atoms": -0.04, "at_its_closest_bonds_before_and_after": {"adsorbate O (which had bonds to 1 C)": [-1.17, -1.25], "surface Al (which had bonds to 3 O)": [2.55, 2.57]}}, "dipole_of_the_free_adsorbate_debye": 0.0, "shift_of_the_vacuum_level_on_adsorption_eV": -1.4, "other_relaxed_structures": [{"binding": "1 of its C is bonded to 1 O of the surface; 3 of its O are each bonded to 1 Al of the surface. Within the slab 2 Al–O bonds opened.", "closest_bonds": ["adsorbate C (which had bonds to 1 O and 1 W) to surface O (which had bonds to 3 Al), 1.31 Å", "adsorbate O (which had bonds to 1 C) to surface Al (which had bonds to 3 O), 1.82 Å"], "energy_from_the_same_zero_eV": -1.17}], "structure": {"about": "In Å, from the slab's nearest atom, with z along the outward normal.", "cell_ang": [[12.576, 0.0, 0.0], [-6.288, 10.891, 0.0], [0.0, 0.0, 28.0]], "adsorbate": ["W 0.90 2.59 3.97", "C -0.76 2.24 5.15", "O -1.68 2.04 5.79", "C 1.43 4.21 5.15", "O 1.72 5.10 5.80", "C -0.19 3.81 2.78", "O -0.81 4.50 2.11", "C 2.04 1.33 5.15", "O 2.67 0.63 5.78", "C 0.40 1.04 2.78", "O 0.10 0.16 2.10", "C 2.50 2.94 2.78", "O 3.41 3.13 2.10"], "nearest_atoms_of_the_slab": ["Al 0.00 0.00 0.00", "Al 3.60 3.12 0.00", "Al -0.90 4.68 0.00", "O 0.67 4.08 -0.28", "O -0.27 1.66 -0.28", "O 2.30 2.06 -0.28", "O 1.57 -0.57 -0.29", "O 3.31 4.76 -0.29", "O -2.18 3.61 -0.29", "O -1.29 -1.06 -0.29", "O 5.16 2.53 -0.29", "O -1.17 6.32 -0.28"]}}, "orbital_levels_from_the_vacuum_eV": {"about": "A thin slab's edges differ from a thick crystal's, and may be those of either face. An empty level within 1.2 eV of the vacuum is left out.", "r²SCAN+rVV10": {"clean_slab_over_the_whole_zone": {"highest_filled": -6.63, "lowest_empty": -1.29}, "free_adsorbate": {"highest_filled": -6.6, "lowest_empty": -2.74}, "with_the_adsorbate_on_the_mesh": {"highest_filled": -5.24, "lowest_empty": -3.22, "shares_of_those_on_the_adsorbate": [0.0, 0.98]}}, "HSE06": {"clean_slab_over_the_whole_zone": {"highest_filled": -7.37}, "free_adsorbate": {"highest_filled": -6.92, "lowest_empty": -2.38}, "with_the_adsorbate_on_the_mesh": {"highest_filled": -5.97, "lowest_empty": -2.83, "shares_of_those_on_the_adsorbate": [0.0, 0.98]}}}, "runs_below": "They are those on the slab with its adsorbate, and any that ran out of memory. The references' had like inputs, and are left out with their warnings. The first steps were stopped after six on purpose, which the DFT code can call a failure.", "run_times": ["relaxations with a learned potential, and not DFT (153 atoms): 48 s on one shared H100.", "search for poses with the learned potential PET-MAD-S 1.6.0 and D3 (153 atoms): 1,641 s on 16 vCPUs (Intel Xeon).", "r²SCAN+rVV10 first steps from several poses in the DFT code, 2 runs (153 atoms): 454 to 506 s each on 8 vCPUs (AMD EPYC, Intel Xeon).", "r²SCAN+rVV10 relaxation, 4 runs (153 atoms): 44 to 309 s each on 8 vCPUs (AMD EPYC).", "r²SCAN+rVV10 single point, 3 runs (153 atoms): 232 to 420 s each on 8 vCPUs (AMD EPYC, Intel Xeon).", "rev-vdW-DF2 and RPBE single points (153 atoms): 65 s on 8 vCPUs (AMD EPYC).", "HSE06 single point (153 atoms): 13 s on one H200.", "ωB97M-V single point (153 atoms): 25 s on one H200."]}